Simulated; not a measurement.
{"formula": "NaAmP2S6", "space_group": "P-1", "property": "magnetic ordering temperature, exchange couplings and magnons", "method": {"name": "r²SCAN fit to collinear orders' energies, with a classical Monte Carlo", "program": "The DFT code and UppASD 6.0.2", "known_error": "Our tests had too few crystals with such spins to give its error."}, "notes": ["These values belong to the calculated collinear order, which may well not be the real one, and another order would have others.", "The couplings are from the energies of collinear orders, with the relaxed crystal held. 21 runs were made, in cells of up to 40 atoms. The k-meshes have 24 to 48 points.", "The Curie–Weiss temperature is much rougher than an ordering temperature, and can have the wrong sign where couplings compete.", "With the same couplings, quantum spins S would have mean-field and Curie–Weiss temperatures (S + 1)/S times as large as these classical ones.", "The remaining notes are on the crystal's structure and ground state.", "Nearly all the compounds of Am from which the hull is built are copies of like elements' compounds, so a missing competing phase is likelier than usual.", "A partly filled 5f shell has several states in r²SCAN, and a calculation can end in one that is up to 0.1 eV per atom above the lowest, with another gap and another ranking of the magnetic orders. In our tests against measurement, r²SCAN bound trivalent americium too weakly, by about 0.8 eV for each Am atom, and tetravalent by 0.4. So it can make americium divalent where it really isn't.", "The ground state's moments on americium are the spins alone, without the orbital moments that spin–orbit coupling brings. In trivalent americium, the usual kind, the orbital moment cancels the spin, so americium may really have no moment.", "r²SCAN puts the filled 5f levels of americium too high and the empty ones too low, so the real gap may be much wider than r²SCAN's.", "r²SCAN can choose the wrong magnetic order, or give one to a crystal that really has none."], "caution": "Some of these results are doubtful; see the notes after them.", "values": {"curie_temperature_K": null}, "structure": {"cell": {"a": 7.066, "b": 7.282, "c": 9.188, "alpha": 87.24, "beta": 88, "gamma": 87.74}, "sites": [["Na", "2i", 0.0262, 0.1001, 0.21], ["Am", "2i", 0.4836, 0.6183, 0.2538], ["P", "2i", 0.1427, 0.5413, 0.5321], ["P", "2i", 0.4366, 0.8927, 0.9354], ["S", "2i", 0.1366, 0.5394, 0.7518], ["S", "2i", 0.1899, 0.7854, 0.4287], ["S", "2i", 0.2117, 0.8024, 0.058], ["S", "2i", 0.3267, 0.3412, 0.4583], ["S", "2i", 0.3576, 0.3115, 0.0636], ["S", "2i", 0.3714, 0.013, 0.7411]], "relaxed_in": "r²SCAN", "starting_structure": "a guess, made by putting other elements into another crystal's structure, with its cell estimated from like compounds, by learned potentials and a fit to DFT's volumes"}, "ground_state": {"method": "r²SCAN", "program": "dft", "energy_above_hull_meV_per_atom": 0, "magnetic_order": "ferromagnetic", "kind_of_order_is_decided_in_this_method": false}, "notes_on_the_results": {"notes": ["Because of the f moments of Am, none of the figures below is given as a value.", "They are fitted to E = −Σ J e·e over pairs of unit vectors, so a positive J favours parallel spins. There are 7 couplings, out to 8.3 Å, which take in those of longer bonds. The fit misses the energies by 0.05 meV per spin, where those energies span 3.2 meV per spin. So large a misfit could hide weak couplings that matter, so the results are rough. The spins are Am 6.0 μB, by the orders' net moments. Spin–orbit coupling is left out, and the functional describes the f moments of Am badly, so what follows may be far from the truth.", "The chief couplings in meV, each with the first atom's number of such neighbours: Am–Am +1.03 (1 at 4.77 Å), +1.46 (1 at 5.04 Å), +0.26 (2 at 7.07 Å), −0.13 (1 at 7.09 Å), +0.05 (2 at 7.28 Å), +0.06 (1 at 7.35 Å), −0.39 (1 at 8.26 Å).", "All of one atom's couplings add up to: Am +2.64 meV.", "Cooled in UppASD, the model ends in a spiral with a period of about 42 Å, 0.01 meV per spin below this order. That gain is only 0.6% of the cooled state's energy. In that state the Am–Am pairs at 7.07 Å that are parallel in this order have a mean cosine of +0.77, and the Am–Am pairs at 8.26 Å that are parallel in this order have a mean cosine of +0.46. That is so near to this order that it counts as the same.", "In a classical Monte Carlo (UppASD) it orders at 2.2 K, against 10 K in mean field. The Curie–Weiss temperature is +10 K for these classical spins.", "Since this order isn't stable in the model, it has no magnons.", "The remaining notes are on the crystal's structure and ground state.", "The magnetic order is undecided, since the lowest states are too close to rank with confidence.", "The gap depends on the order: in r²SCAN and on the same k-points, another state, with opposed spins and no net moment, has a gap that is 0.09 eV wider."]}, "run_times": {"this_property": ["r²SCAN single point, 21 runs (spin-polarised): from 27 s (20 atoms, 48 k-points) to 4.1 min (40 atoms, 24 k-points) on 16 vCPUs, summing to 39 min.", "UppASD, classical Heisenberg Monte Carlo temperature scan with the model's ground state (2 spins and 9 couplings per cell, supercells of some thousands of spins): 4.0 min on 16 vCPUs (AMD EPYC).", "Together these used 11 vCPU-hours."]}}